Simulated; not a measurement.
{"formula": "Ba2PrOsO6", "space_group": "Fm-3m", "property": "magnetic ground state among collinear orders", "method": {"name": "r²SCAN", "program": "our DFT code", "known_error": "On insulators without a U in our tests, it told rightly whether a magnet has a net moment or is an antiferromagnet in 124 of 135, missed measured ordered moments by 0.4 μB on average, and gave an order to 9 of 22 that really have none. Its competing phases and elements may have used any of our builds. Put on one zero, their energies agreed within 0.13 meV per atom in nine of ten, but about one magnetic run in fifty ended in another state."}, "notes": ["The moments are spins alone, and a site's is that within a sphere whose radius is about 0.4 of its atom's shortest bond. That holds only a third to three quarters of a 4d or 5d ion's spin.", "The values with spin–orbit coupling rest on a further run, with no atom moved and the spins started along c. All the others leave it out. That run, and the one without it on the same k-points, are VASP's in r²SCAN, since our DFT code can't add it with our PAW files that hold 4f electrons in the core. VASP's hold them there too.", "Pr is calculated as trivalent, with its 4f electrons held in the core, so their moment and levels are left out. Its PAW file is pslibrary's, regenerated with an added f projector that was set by agreement with VASP.", "Pr's filled 4f level can really lie above the anions' bands, and narrow the gap greatly.", "The ground state's values with spin–orbit coupling are our DFT code's without it, plus the changes that VASP finds in r²SCAN, since our DFT code can't add it with our PAW files that hold 4f electrons in the core.", "The magnetic orders were compared without spin–orbit coupling, which is strong on Os, and can change which is lowest."], "caution": "Some of these results are doubtful; see the notes after them.", "structure": {"cell": {"a": 8.575}, "sites": [["Ba", "8c", 0.25, 0.25, 0.25], ["Pr", "4a", 0, 0, 0], ["Os", "4b", 0.5, 0.5, 0.5], ["O", "24e", 0.2716, 0, 0]], "relaxed_in": "r²SCAN", "starting_structure": "a calculated one from the Open Quantum Materials Database"}, "values": {"magnetic_order_without_4f_moments": "antiferromagnetic", "kind_of_order_is_decided_in_this_method": true, "net_moment_without_4f_moments_μB_per_formula_unit": 0.0, "site_moments_without_4f_moments_μB": {"Os": [1.35, -1.35], "O": [0.09, -0.09]}, "with_spin_orbit": {"sizes_of_spin_moments_without_4f_moments_μB": {"Os": 1.31}}, "without_it_on_the_same_k_points": {"sizes_of_spin_moments_without_4f_moments_μB": {"Os": 1.35}}, "list_of_orders": [{"order": "the ground state's order (spins opposed in 2/3 of the Os–Os pairs at 6.07 Å)", "energy_meV_per_magnetic_atom": -68}, {"order": "spins opposed in half of the Os–Os pairs at 6.07 Å", "energy_meV_per_magnetic_atom": -55}, {"order": "parallel spins", "energy_meV_per_magnetic_atom": 0}, {"order": "no moments", "energy_meV_per_magnetic_atom": 775}]}, "ground_state": {"method": "r²SCAN", "program": "our DFT code", "energy_above_hull_meV_per_atom": 0}, "notes_on_the_results": {"notes": ["By their coarse meshes of k-points, the list's energies can be several meV off.", "Spins are opposed in 2/3 of the Os–Os pairs at 6.06 Å and in none at 8.58 Å. The spins form alternating (100) layers, 4.3 Å apart. With its spins parallel, the net moment is 3.00 μB per formula unit, which counts the spin outside the spheres too.", "This is the lowest state found from four collinear starts. The list's distances and energies, per Os, are from rougher runs with fewer k-points, on the structure relaxed from parallel spins. With the two compared states relaxed and with the full k-points, this state lies 68 meV per Os below parallel spins. In the list, the state at +775 is a metal.", "Without a U, the gap in r²SCAN of a compound with moments on an open d shell can be several times too narrow."]}}